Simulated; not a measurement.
{"fragment": "CH2ICH", "formula": "C2H3I", "face": "Mo(110)", "about": "Part of a network of reactions for the thermal atomic layer deposition of Mo on itself. The slab was cut from the crystal at rev-vdW-DF2's lattice (a = 3.149 Å), and is 6.7 Å thick, with its lowest 50% of atoms held. In rev-vdW-DF2's tests of this slab with Cl, CO and an adatom, a finer k-mesh than the energies' moved an energy of adsorption by up to 0.03 eV (1.5%), a wider cell (where the site was the same) by 0.02 eV (0.8%), and more held layers by 0.02 eV (0.9%), where the percentages are of those energies' mean size. ", "method": "Plane-wave PAW DFT. rev-vdW-DF2 made the structures and vibrations, from starts that learned potentials proposed, and r²SCAN+rVV10, optB88-vdW and RPBE are single points on those structures. optB88-vdW is close kin to rev-vdW-DF2, so their agreement shows little, and RPBE has no dispersion, so it binds large fragments too weakly. A star marks what is adsorbed. Each fragment is alone in its cell on a clean face, where a film that grows is crowded and rough. Energies are electronic, with no zero-point energy unless they say so. The slab is Mo64, with its lowest 32 atoms held, in a cell of 1.12 nm² by 25 Å, with a dipole correction. Its k-mesh is 2×2 shifted for structures and 3×3 for energies, which are extrapolated from a Gaussian smearing of 0.2 eV. Each energy had a search for lower electronic states. rev-vdW-DF2's also tested for a magnet, and the other methods have spin only where it found one. Free molecules and solids were relaxed in rev-vdW-DF2 too, in cells and meshes of their own, and each method has one cutoff for them and the slab. Atoms count as bonded within 1.22 times the sum of their covalent radii plus 0.1 Å, and hollows of different stacking aren't told apart. Wavenumbers are with the slab held still, so by the reduced mass the stretch of a bond to one of its atoms is too low, by up to about half where that atom is much the lighter.", "search": "The learned potential PET-MAD relaxed 112 starts, which were made by docking it at random sites. It then tried 64 changes to the lowest. Another learned potential relaxed 144 more starts. DFT relaxed 5 of the proposed structures.", "known_errors": ["Against 9 binding energies of H, O and small molecules on Ru, Rh and Ir, derived from measurements, the mean absolute error was 0.33 eV (29% of the mean size) in rev-vdW-DF2, 0.49 (43%) in r²SCAN+rVV10, 0.33 (29%) in optB88-vdW and 0.29 (25%) in RPBE. In rev-vdW-DF2, all of them were too strong. RPBE's error is mostly that of NH₃ and two alkanes, which it binds too weakly or not at all. In rev-vdW-DF2, 7 differences between them of over 0.2 eV (0.61 on average) were 25% off, and 100% had the right sign. So rev-vdW-DF2 missed our pass mark (0.2 eV and 25%, with differences under 50% off and 85% right in sign). Trends between faces are barely tested. No measured case had a halogen, a precursor or a large ligand, or was on Mo or a compound.", "A random 75 early fragments were searched again, about three times as hard and from another seed. In rev-vdW-DF2 that found a state over 0.1 eV lower (3% of a mean formation energy) in 6 of them, by at most 0.8 eV. The larger ones among them had had about 50 to 65 starts on PET-MAD, where later ones have 112."], "first_starts_that_became_something_else_on_PET-MAD": {"CH2CH* + I*": 61, "C2H2* + H* + I*": 31, "CH2CHI*": 1}, "outcome": "No minimum was found in which it stays whole. In rev-vdW-DF2 the lowest of its starts relaxed to CH2CH* + I*.", "run_times": ["a search for a fragment's poses with the learned potential PET-MAD (70 atoms): 520 s on 16 vCPUs (AMD EPYC).", "relaxations with a learned potential, and not DFT (70 atoms): 31 s on one shared H100.", "rev-vdW-DF2 relaxation of a slab, 6 runs (64 to 70 atoms): 29 to 361 s each on 16 vCPUs (AMD EPYC).", "rev-vdW-DF2 single point on a slab, with a search for lower electronic states, 2 runs (64 atoms): 20 to 281 s each on 16 vCPUs (AMD EPYC).", "r²SCAN+rVV10 single point on a slab, with a search for lower electronic states (64 atoms): 166 s on 16 vCPUs (AMD EPYC).", "optB88-vdW single point on a slab, with a search for lower electronic states (64 atoms): 41 s on 16 vCPUs (AMD EPYC).", "RPBE single point on a slab, with a search for lower electronic states (64 atoms): 45 s on 16 vCPUs (AMD EPYC)."]}